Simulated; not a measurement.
{"formula": "Hf3PdAl3Ge2", "space_group": "P-62m", "property": "Bader charges", "method": {"name": "r²SCAN, with Bader's analysis of the density", "program": "our DFT code", "known_error": "In our tests on over 100 crystals, our DFT code's and VASP's mean charges of an element differed by 0.01 e in the median, and by about 0.3 e at most, in perchlorates, where our DFT code's match a calculation with all the electrons."}, "notes": ["A Bader charge is not an oxidation state: in a salt it's usually smaller, and in an alloy it also counts how the atoms share the space.", "Our own script averages the atoms' charges, and gives any maximum of the density on a bond between two like atoms of a non-metal or metalloid to those atoms.", "Electrons between the atoms, as in an electride, count as an atom's unless the density has a maximum there.", "The values leave out spin–orbit coupling."], "values": {"mean_charges_e": {"Hf": 1.39, "Pd": -3.37, "Al": 1.32, "Ge": -2.38}, "mean_basin_volumes_Å3": {"Hf": 15.3, "Pd": 28.1, "Al": 9.4, "Ge": 25.8}}, "structure": {"cell": {"a": 6.784, "c": 3.856}, "sites": [["Hf", "3f", 0.406, 0, 0], ["Pd", "1a", 0, 0, 0], ["Al", "3g", 0.7561, 0, 0.5], ["Ge", "2d", "1/3", "2/3", 0.5]], "relaxed_in": "r²SCAN", "starting_structure": "a calculated one from the Alexandria database"}, "ground_state": {"method": "r²SCAN", "program": "our DFT code", "energy_above_hull_meV_per_atom": 95, "magnetic_order": "none"}, "run_times": {"this_property": ["Our DFT code, r²SCAN single point with Bader charges (9 atoms, 832 k-points): 50 s on 4 vCPUs (Intel Xeon)."]}}